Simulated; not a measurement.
{"formula": "Ba4CaTe5", "space_group": "R-3m", "property": "large polarons", "method": {"name": "r²SCAN+rVV10, by Fröhlich's model and Feynman's solution of it, from the band masses, the Born charges and the vibrations at Γ, with the response to a field in r²SCAN", "program": "dft", "known_error": "In our tests on six simple semiconductors and halides, the electrons' coupling lay within 20% of the value that follows from measurements in five (listed by Devreese, arXiv:cond-mat/0004497) and was half of it in CuCl (whose measured phonon we took from memory), and holes, edges of d or f bands and compounds of Pb, Bi or Po weren't tested."}, "notes": ["Spin–orbit coupling is left out. Where an edge is made of the levels of Te, other than s levels, it can change that carrier's mass severalfold, and the other values change with the mass.", "Masses are in electron masses, at the polar phonons' energy from each band edge, and α is the Fröhlich coupling. The model leaves out short-range forces, which can trap a carrier whatever its α.", "Here k is in the reciprocal vectors of the cell that is given.", "The remaining notes are on the crystal's structure and ground state.", "The gap in r²SCAN+rVV10 is typically 20 to 30% too narrow, by our tests.", "With spin–orbit coupling a gap in r²SCAN+rVV10 is usually too narrow, so it needn't be nearer the real one than the gap without."], "values": {"electron_frohlich_coupling": 1.59, "electron_polaron_binding_meV": 31, "electron_polaron_mass_m_e": 0.53, "hole_frohlich_coupling": 1.8, "hole_polaron_binding_meV": 35, "hole_polaron_mass_m_e": 0.82, "mean_longitudinal_polar_phonon_meV": 19}, "structure": {"cell": {"a": 4.863, "c": 59.753}, "sites": [["Ba", "6c", 0, 0, 0.2012], ["Ba", "6c", 0, 0, 0.3963], ["Ca", "3a", 0, 0, 0], ["Te", "3b", 0, 0, 0.5], ["Te", "6c", 0, 0, 0.0975], ["Te", "6c", 0, 0, 0.3051]], "relaxed_in": "r²SCAN+rVV10", "starting_structure": "a calculated one from the Alexandria database"}, "ground_state": {"method": "r²SCAN+rVV10", "program": "dft", "energy_above_hull_meV_per_atom": 18, "magnetic_order": "none"}, "notes_on_the_results": {"notes": ["ε∞ is 5.53 and ε₀ is 11.3, and 1/ε∞ − 1/ε₀, as a mean over directions, is 0.0923. The longitudinal polar modes that screen most lie between 15 and 21 meV.", "Electrons, at the zone-boundary point k = (0, 0.5, 1): the conductivity mass is 0.37, and α uses ⟨√m⟩² = 0.42. Summed over the polar modes, α is 1.59, and with a mean phonon of 19 meV the length √(ħ/2mω) is 21.9 Å. The polaron is bound by 31.0 meV, and its mass is 0.53. With the band's anisotropy, the coupling adds to the polaron's mass, to first order, as α = 1.81 would in a round band. By direction and band, the masses run from about 0.27 to 1.3 or more, so one mass stands for them only roughly.", "Holes, at Γ: the conductivity mass is 0.57, and α uses ⟨√m⟩² = 0.53. Summed over the polar modes, α is 1.80, and with a mean phonon of 19 meV the length √(ħ/2mω) is 19.4 Å. The polaron is bound by 35.3 meV, and its mass is 0.82.", "Each band within 0.12 eV of an edge is calculated out to 0.4 Å⁻¹ from it, and interpolated smoothly between the calculated directions. The conductivity mass is from the carriers' mean squared speed in those bands, by Boltzmann's weights. Their kT is set to two fifths of the phonons' energy, so that a parabolic band's current would be carried at that energy.", "For the coupling and the range of masses, a band is taken as a parabola in each direction, which understates α and the polaron's mass where it flattens further out. Where it doesn't reach the phonons' energy, the parabola is fitted where it comes nearest to that, and is rough. In the coupling, a split-off band counts by its Boltzmann factor at 300 K, or is left out if it's over 0.04 eV away and flat in some direction. A polaron's mass is the conductivity mass times the factor that Feynman's whole solution gives for the ellipsoid that best fits its band."]}, "run_times": {"this_property": ["r²SCAN+rVV10 finite-difference Γ-point phonons with their ground state (10 atoms, 49 k-points): 64 s on 16 vCPUs (Intel Xeon).", "r²SCAN DFPT permittivity and Born charges with their ground state (10 atoms, 49 k-points, further k-points of its own for the field's response): 45 s on 16 vCPUs (AMD EPYC).", "r²SCAN+rVV10 single point with band energies, 2 runs (10 atoms, 25 k-points): 11 s (bands at 56 k-points) and 13 s (bands at 98 k-points) on 16 vCPUs.", "Together these used 35 vCPU-minutes."]}}